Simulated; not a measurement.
{"formula": "Ca3Ga2As4", "space_group": "Pnnm", "property": "Seebeck coefficient against doping and temperature", "of": {"carriers": "electrons"}, "method": {"name": "Boltzmann equation at a constant relaxation time, on HSE06's bands with spin–orbit coupling, as our own script fitted them to its levels and r²SCAN's", "program": "The DFT code and BoltzTraP2 26.3.1", "known_error": "In our tests on 16 doped crystals with gaps under 1 eV in r²SCAN, it missed 66 measured coefficients by 20 μV/K in the median, and nine in ten by under 70. Our checks add no k-points between the lines that a note describes, so a value can occasionally be off by several times what they show, above all where many bands cross near an edge, as in a supercell."}, "notes": ["Each mass is that of one parabolic band with as many electrons and the same conductivity or Seebeck coefficient. Those are of the electrons alone, and count the undoped crystal's own among them.", "The values without an axis are for grains of all orientations side by side.", "While one sign of carrier conducts, the coefficient depends on how the relaxation time changes with energy, and not on its length. The second set of values has scattering in proportion to the density of states, which in doped crystals missed measurements by more, nearly always falling short, and sometimes had the wrong sign.", "The highest power factor is sought among the dopings of 10¹⁷ to 10²¹ per cm³ that give the coefficient the carriers' own sign, and leave the Fermi level within 0.5 eV of the gap.", "Doping only moves the Fermi level in the static crystal's bands, which is crude at 10²¹ per cm³. Phonon drag and polarons are left out, and whether the crystal can be so doped or so heated isn't calculated."], "caution": "Some of these results are doubtful; see the notes after them.", "structure": {"cell": {"a": 6.591, "b": 15.734, "c": 4.156}, "sites": [["Ca", "2a", 0, 0, 0], ["Ca", "4g", 0.2853, 0.1966, 0], ["Ga", "4g", 0.1329, 0.4142, 0], ["As", "4g", 0.2432, 0.8343, 0], ["As", "4g", 0.2379, 0.5665, 0]], "relaxed_in": "r²SCAN", "starting_structure": "a calculated one from the Alexandria database"}, "values": {"net_doping_per_cm3": [1e+18, 1e+19, 1e+20, 1e+21], "seebeck_coefficient_microvolt_per_K": {"300 K": [-260, -145, -111, -16], "600 K": [-475, -302, -171, -32], "900 K": [-536, -384, -211, -50]}, "seebeck_coefficient_with_scattering_by_density_of_states_microvolt_per_K": {"300 K": [-179, -25, 1, -17], "600 K": [-307, -125, -25, -26], "900 K": [-379, -212, -75, -30]}, "seebeck_coefficient_by_axis_microvolt_per_K": {"a": {"300 K": [-237, -95, -69, 7], "600 K": [-395, -220, -114, -3], "900 K": [-378, -306, -153, -23]}, "b": {"300 K": [-242, -120, -87, 0], "600 K": [-429, -257, -136, -13], "900 K": [-466, -339, -175, null]}, "c": {"300 K": [-282, -176, -123, -18], "600 K": [-513, -334, -184, -35], "900 K": [-581, -405, -223, -52]}}, "conductivity_over_relaxation_time_1e18_per_ohm_m_s": {"300 K": [0.19, 1.4, 9.3, 62], "600 K": [0.12, 1.1, 8.6, 60], "900 K": [0.098, 0.89, 8.0, 57]}, "conductivity_over_relaxation_time_by_axis_1e18_per_ohm_m_s": {"a": {"300 K": [0.17, 1.1, 3.4, 10], "600 K": [0.072, 0.59, 2.9, 9.5], "900 K": [0.044, 0.36, 2.4, 9.2]}, "b": {"300 K": [0.11, 0.75, 3.6, 12], "600 K": [0.055, 0.47, 3.0, 12], "900 K": [0.037, 0.33, 2.5, 12]}, "c": {"300 K": [0.27, 2.5, 21, 160], "600 K": [0.22, 2.2, 20, 160], "900 K": [0.21, 2.0, 19, 150]}}, "undoped_seebeck_coefficient_microvolt_per_K": {"600 K": -220, "900 K": -177}, "undoped_seebeck_coefficient_with_scattering_by_density_of_states_microvolt_per_K": {"600 K": -398, "900 K": -212}, "undoped_seebeck_coefficient_by_axis_microvolt_per_K": {"a": {"600 K": 239, "900 K": 250}, "b": {"600 K": -90, "900 K": null}, "c": {"600 K": -602, "900 K": -452}}, "undoped_conductivity_over_relaxation_time_1e18_per_ohm_m_s": {"600 K": 0.0012, "900 K": 0.033}, "undoped_conductivity_over_relaxation_time_by_axis_1e18_per_ohm_m_s": {"a": {"600 K": 0.0013, "900 K": 0.028}, "b": {"600 K": 0.00062, "900 K": 0.016}, "c": {"600 K": 0.0017, "900 K": 0.055}}, "undoped_carriers_of_each_sign_per_cm3": {"600 K": 6300000000000000.0, "900 K": 2.2e+17}, "fermi_level_above_the_conduction_band_bottom_eV": {"300 K": [0.0, 0.09, 0.2, 0.5], "600 K": [-0.11, 0.02, 0.17, 0.49], "900 K": [-0.26, -0.08, 0.12, 0.49]}, "conductivity_mass_in_electron_masses": {"300 K": [0.15, 0.2, 0.3, 0.46], "600 K": [0.24, 0.26, 0.33, 0.47], "900 K": [0.31, 0.32, 0.35, 0.49]}, "seebeck_mass_in_electron_masses": {"300 K": [0.16, 0.27, 0.88, 0.52], "600 K": [0.43, 0.52, 0.8, 0.53], "900 K": [0.64, 0.66, 0.76, 0.56]}, "highest_power_factor_over_relaxation_time_1e10_W_per_m_K2_s": {"300 K": 12, "600 K": 26, "900 K": 39}, "doping_at_that_power_factor_per_cm3": {"300 K": 1e+20, "600 K": 2e+20, "900 K": 2e+20}, "seebeck_coefficient_at_that_power_factor_microvolt_per_K": {"300 K": -104, "600 K": -142, "900 K": -161}, "gap_of_these_bands_eV": 0.77}, "ground_state": {"method": "r²SCAN", "program": "dft", "energy_above_hull_meV_per_atom": 0, "magnetic_order": "none"}, "notes_on_the_results": {"notes": ["The bands are r²SCAN's, corrected by a fit to HSE06's own levels at 36 k-points. Near the edges the fit misses a point that is left out of it by about 4 meV, on average.", "The bands have a gap of 0.77 eV, against a gap of 0.52 eV in r²SCAN with spin–orbit coupling. HSE06 was made self-consistent on a thin k-mesh, which can widen a narrow gap by about 0.05 eV.", "The sums count the calculated bands' states within 1.2 eV of the band edges, with BoltzTraP2's limit on the Fermi function's argument (fd._FD_XMAX) set to 60. For the second set, our script finds the mean squared velocity at each energy in bins of 0.005 meV, on up to eight randomly shifted k-meshes.", "BoltzTraP2 interpolated the bands from 400 k-points that symmetry leaves distinct, and misses further points near the edges by about 1 meV. The crystal's lattice planes lie up to 15.7 Å apart, so each k-point near a band edge was put on a line of 16 across the zone, at right angles to those planes. As a check, the sums were repeated with lines of half as many, and with a Fourier series that is smoother from one line to the next, each time with other random shifts. That changes the given tables of Seebeck coefficients and conductivities by 5% or less, with a coefficient's size taken as at least 86 μV/K and at most 500. Any that it changes by over 5%, or doesn't give, is null, as is an axis's coefficient wherever its conductivity is. So is any mass or power factor that rests on one, or itself changes by over 10%, or whose best doping isn't settled.", "The undoped crystal's own electrons and holes change the coefficient by 10 μV/K or more up to 10¹⁸ per cm³ at 900 K, and the second set's often at heavier doping and lower temperature too. Those values hang on the gap, and on giving electrons and holes the same relaxation time.", "The undoped values hang on the gap, and the coefficient above all on the assumption that electrons and holes have the same relaxation time. At 600 K they hold only for a perfect crystal, since a real one's defects can outnumber so few carriers. At 300 K so few carriers cross the gap that they aren't given.", "The remaining notes are on the crystal's structure and ground state.", "Learned potentials relaxed some other structures of this formula and put them higher, and DFT didn't calculate them, so one may still be lower.", "At its size, the gap in r²SCAN is typically 20 to 40% too narrow, by our tests, and can be under half the real one."]}, "run_times": {"this_property": ["r²SCAN+SOC single point with band energies, 7 runs (18 atoms, 48 k-points): from 27 s (bands at 9 k-points) to 2.3 min (bands at 58 k-points) on 16 vCPUs (Intel Xeon), summing to 7.9 min.", "Gaussian-process model of a hybrid's correction to the bands, 3 runs: 1 s each on 4 vCPUs (AMD EPYC), summing to 3 s.", "HSE06+SOC single point with band energies, 5 runs (18 atoms, 12 k-points, bands at 6 k-points, light settings): 2.5 to 3.5 min each on 32 vCPUs (Intel Xeon), summing to 14 min.", "r²SCAN+SOC single point with band energies, 4 runs (18 atoms, 48 k-points): from 3.1 min to 5.2 min (both of those: bands at 63 k-points) on 16 vCPUs (Intel Xeon), summing to 16 min.", "BoltzTraP2, band interpolation and Boltzmann transport, 3 runs (18 atoms, 12 bands): from 11 s (400 irreducible k-points) to 16 s (227 irreducible k-points) on 4 vCPUs (AMD EPYC), summing to 43 s.", "Together these used 14 vCPU-hours."]}}